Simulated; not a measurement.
{"formula": "MgBeS2", "space_group": "P-4m2", "property": "relaxed structure and formation energy", "method": {"name": "r²SCAN", "program": "dft", "known_error": "On compounds other than oxides and halides in our tests, it missed measured formation enthalpies by 0.06 eV per atom and volumes by 1.6% on average. Its competing phases and elements may have used one too. Put on one zero, their energies agreed within 0.13 meV per atom in nine of ten, but about one magnetic run in fifty ended in another state."}, "notes": ["A learned potential took the relaxation's first steps, and DFT finished it. No distortion of lower symmetry was looked for, except any that an order of spins or orbitals brings, so the crystal may be unstable against one.", "The hull is built from a list of measured and predicted phases of these elements, in the same method. Most of those were relaxed by a learned potential and then loosely by DFT, which in a few left the potential's cell as it was.", "The formation energy is relative to hcp Mg, hcp Be and orthorhombic S₈.", "Our list of phases has no other structure of this formula, so none was compared.", "The gap in r²SCAN is typically 20 to 30% too narrow, by our tests."], "values": {"formation_energy_eV_per_atom": -1.345, "energy_above_hull_meV_per_atom": 104, "cohesive_energy_eV_per_atom": 4.2, "band_gap_eV": 3.73, "gap_is_direct": true, "least_direct_gap_eV": 3.73, "density_g_per_cm3": 2.21, "volume_Å3_per_atom": 18.29, "magnetic_order": "none", "dimensions_of_bonding": 3, "is_polar": false, "nearest_neighbours_Å": {"Be–S": 2.17, "Mg–S": 2.41}, "neighbours": {"Mg": "4 S at 2.41 Å [MgS₄ tetrahedron, angles 99 to 115°]", "Be": "4 S at 2.17 Å [BeS₄ tetrahedron, angles 106 to 116°]", "S": "2 Be at 2.17 Å (116° apart) and 2 Mg at 2.41 Å"}, "shortest_distances_of_other_pairs_Å": {"Mg–Mg": 3.67, "Be–Be": 3.67, "Mg–Be": 3.76}, "lowest_mixture_of_other_formulas": [{"formula": "BeS", "space_group": "F-43m", "share_of_atoms": 0.5, "formation_energy_eV_per_atom": -1.222, "structure_is_from": "the Materials Project"}, {"formula": "MgS", "space_group": "Fm-3m", "share_of_atoms": 0.5, "formation_energy_eV_per_atom": -1.677, "structure_is_from": "the Materials Project"}], "energy_above_that_mixture_meV_per_atom": 104}, "structure": {"cell": {"a": 3.669, "c": 5.435}, "sites": [["Mg", "1a", 0, 0, 0], ["Be", "1c", 0.5, 0.5, 0.5], ["S", "2g", 0, 0.5, 0.2881]], "relaxed_in": "r²SCAN", "before_relaxation": {"source": "a calculated one from the Alexandria database", "space_group": "P-4m2", "cell": {"a": 3.681, "c": 5.458}, "sites": [["Mg", "1a", 0, 0, 0], ["Be", "1c", 0.5, 0.5, 0.5], ["S", "2g", 0, 0.5, 0.2897]]}}, "notes_on_the_results": {"notes": ["Through its 4 S, Mg shares corners with 4 Mg (Mg–S–Mg 99°) and 8 Be. Through its 4 S, Be shares corners with 8 Mg and 4 Be (Be–S–Be 116°).", "No moments survive from a start with parallel spins.", "The band gap is direct, at Γ."]}, "run_times": {"relaxation_and_ground_state": ["The learned potential PET-MAD, first guess at the structure, which DFT may not use (4 atoms): 16 s on 4 vCPUs (AMD EPYC).", "r²SCAN single point, 2 runs (4 atoms): 6 s (108 k-points, spin-polarised) and 7 s (490 k-points) on 4 vCPUs (AMD EPYC).", "r²SCAN relaxation (4 atoms, 108 k-points, 5 steps): 6 s on 4 vCPUs (AMD EPYC).", "r²SCAN single point with band energies, 2 runs (4 atoms, 108 k-points): 5 s (bands at 3 k-points) and 7 s (bands at 88 k-points) on 4 vCPUs (AMD EPYC).", "Together these used 3.1 vCPU-minutes."]}}